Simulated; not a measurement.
{"series": "added X (6.0 per nm², or 1/2 for each (1×1) cell of the unreconstructed face), on bare Ag(100)", "what_changes": "the halogen X", "about": "These values are gathered from the members' own records, and the series may have further members that aren't given here. A pair of members is compared in the methods that have both. The methods disagree on it if two put it in opposite orders, each by more than any stated margin, and it's otherwise too close to tell if one is within that margin. Signs are counted likewise. A percentage is null where the mean size is within the margin. Agreement between methods doesn't show that they're right.", "quantities": [{"quantity": "the mean energy of 1/2 X₂(g) → X(surface), in eV", "methods_and_checks": ["r²SCAN+rVV10, on the lowest structures that a search on learned potentials and DFT's relaxations found. A mean or a change counts from the starting surface. RPBE and rev-vdW-DF2 are single points on the r²SCAN+rVV10 structures and lattice, and of those only rev-vdW-DF2 has dispersion. The cell keeps the untreated lattice, so a modified layer can be strained. Energies have no zero-point, thermal or spin–orbit terms, and none is a barrier. Against measurements, r²SCAN+rVV10 overbound atoms on metals by a mean 12% of their bonds (28% for halogens), where RPBE erred by 5%, and its shifts of levels were off by 38%. Both missed our marks."], "members": [{"member": "F", "note": "The added atoms lie on the surface, and break none of its back bonds.", "r²SCAN+rVV10": -2.99, "RPBE": -2.28, "rev-vdW-DF2": -2.6}, {"member": "Cl", "note": "The added atoms lie on the surface, and break none of its back bonds.", "r²SCAN+rVV10": -2.12, "RPBE": -1.33, "rev-vdW-DF2": -1.77}, {"member": "Br", "note": "The added atoms lie on the surface, and break none of its back bonds.", "r²SCAN+rVV10": -2.04, "RPBE": -1.19, "rev-vdW-DF2": -1.69}, {"member": "I", "note": "The added atoms lie on the surface, and break none of its back bonds.", "r²SCAN+rVV10": -1.83, "RPBE": -0.91, "rev-vdW-DF2": -1.52}], "agreement": {"margin": 0.03, "all methods": {"on_each_member's_sign": {"agree": 4, "disagree": 0}, "on_each_pair's_order": {"agree": 6, "disagree": 0}}, "RPBE against r²SCAN+rVV10": {"on_each_member's_sign": {"agree": 4, "disagree": 0}, "on_each_pair's_order": {"agree": 6, "disagree": 0}, "mean_difference": 0.818, "mean_absolute_difference_as_percent_of_the_mean_size": 36.4, "mean_absolute_difference_in_changes_between_members_as_percent_of_their_mean_size": 19.4}, "rev-vdW-DF2 against r²SCAN+rVV10": {"on_each_member's_sign": {"agree": 4, "disagree": 0}, "on_each_pair's_order": {"agree": 6, "disagree": 0}, "mean_difference": 0.35, "mean_absolute_difference_as_percent_of_the_mean_size": 15.6, "mean_absolute_difference_in_changes_between_members_as_percent_of_their_mean_size": 6.7}}}, {"quantity": "the change of the work function, in eV", "methods_and_checks": ["r²SCAN+rVV10, on the lowest structures that a search on learned potentials and DFT's relaxations found. A mean or a change counts from the starting surface. RPBE and rev-vdW-DF2 are single points on the r²SCAN+rVV10 structures and lattice, and of those only rev-vdW-DF2 has dispersion. The cell keeps the untreated lattice, so a modified layer can be strained. Energies have no zero-point, thermal or spin–orbit terms, and none is a barrier. Against measurements, r²SCAN+rVV10 overbound atoms on metals by a mean 12% of their bonds (28% for halogens), where RPBE erred by 5%, and its shifts of levels were off by 38%. Both missed our marks."], "members": [{"member": "F", "r²SCAN+rVV10": 1.69, "RPBE": 1.66, "rev-vdW-DF2": 1.65}, {"member": "Cl", "r²SCAN+rVV10": 1.71, "RPBE": 1.68, "rev-vdW-DF2": 1.52}, {"member": "Br", "r²SCAN+rVV10": 1.37, "RPBE": 1.31, "rev-vdW-DF2": 1.15}, {"member": "I", "r²SCAN+rVV10": 0.85, "RPBE": 0.81, "rev-vdW-DF2": 0.64}], "agreement": {"margin": 0.03, "all methods": {"on_each_member's_sign": {"agree": 4, "disagree": 0}, "on_each_pair's_order": {"agree": 5, "disagree": 0, "too_close_to_tell": 1}}, "RPBE against r²SCAN+rVV10": {"on_each_member's_sign": {"agree": 4, "disagree": 0}, "on_each_pair's_order": {"agree": 5, "disagree": 0, "too_close_to_tell": 1}, "mean_difference": -0.04, "mean_absolute_difference_as_percent_of_the_mean_size": 2.8, "mean_absolute_difference_in_changes_between_members_as_percent_of_their_mean_size": 3.4}, "rev-vdW-DF2 against r²SCAN+rVV10": {"on_each_member's_sign": {"agree": 4, "disagree": 0}, "on_each_pair's_order": {"agree": 5, "disagree": 0, "too_close_to_tell": 1}, "mean_difference": -0.165, "mean_absolute_difference_as_percent_of_the_mean_size": 11.7, "mean_absolute_difference_in_changes_between_members_as_percent_of_their_mean_size": 19.3}}}, {"quantity": "the energy to take off Ag(g), in eV", "methods_and_checks": ["r²SCAN+rVV10. Each value is one local removal from the lowest structure that a search found, with ligands from within 5 Å. What stays behind was only relaxed, so a value is an upper bound, and can jump by several eV between members with the atom that was within reach and how well its hole heals. All the methods share those structures, so their agreement doesn't make such a jump a trend in etching. None has been checked against a measurement. RPBE and rev-vdW-DF2 are single points on the r²SCAN+rVV10 structures and lattice, and of those only rev-vdW-DF2 has dispersion. The cell keeps the untreated lattice, so a modified layer can be strained. Energies have no zero-point, thermal or spin–orbit terms, and none is a barrier."], "members": [{"member": "F", "note": "Bonds cut: 8 Ag–Ag and 2 Ag–F.", "r²SCAN+rVV10": 3.6, "RPBE": 2.09, "rev-vdW-DF2": 3.08}, {"member": "Cl", "note": "Bonds cut: 8 Ag–Ag and 2 Ag–Cl.", "r²SCAN+rVV10": 3.6, "RPBE": 2.18, "rev-vdW-DF2": 3.12}, {"member": "Br", "note": "Bonds cut: 8 Ag–Ag and 2 Ag–Br.", "r²SCAN+rVV10": 3.61, "RPBE": 2.15, "rev-vdW-DF2": 3.13}, {"member": "I", "note": "Bonds cut: 8 Ag–Ag and 2 Ag–I.", "r²SCAN+rVV10": 3.64, "RPBE": 2.2, "rev-vdW-DF2": 3.17}], "agreement": {"margin": 0.03, "all methods": {"on_each_member's_sign": {"agree": 4, "disagree": 0}, "on_each_pair's_order": {"agree": 1, "disagree": 0, "too_close_to_tell": 5}}, "RPBE against r²SCAN+rVV10": {"on_each_member's_sign": {"agree": 4, "disagree": 0}, "on_each_pair's_order": {"agree": 1, "disagree": 0, "too_close_to_tell": 5}, "mean_difference": -1.46, "mean_absolute_difference_as_percent_of_the_mean_size": 40.3, "mean_absolute_difference_in_changes_between_members_as_percent_of_their_mean_size": null}, "rev-vdW-DF2 against r²SCAN+rVV10": {"on_each_member's_sign": {"agree": 4, "disagree": 0}, "on_each_pair's_order": {"agree": 2, "disagree": 0, "too_close_to_tell": 4}, "mean_difference": -0.488, "mean_absolute_difference_as_percent_of_the_mean_size": 13.5, "mean_absolute_difference_in_changes_between_members_as_percent_of_their_mean_size": null}}}, {"quantity": "the energy to take off AgX(g), in eV", "methods_and_checks": ["r²SCAN+rVV10. Each value is one local removal from the lowest structure that a search found, with ligands from within 5 Å. What stays behind was only relaxed, so a value is an upper bound, and can jump by several eV between members with the atom that was within reach and how well its hole heals. All the methods share those structures, so their agreement doesn't make such a jump a trend in etching. None has been checked against a measurement. RPBE and rev-vdW-DF2 are single points on the r²SCAN+rVV10 structures and lattice, and of those only rev-vdW-DF2 has dispersion. The cell keeps the untreated lattice, so a modified layer can be strained. Energies have no zero-point, thermal or spin–orbit terms, and none is a barrier."], "members": [{"member": "Cl", "note": "Bonds cut: 8 Ag–Ag and 4 Ag–Cl. It had 1 of its 1 ligand already.", "r²SCAN+rVV10": 3.62, "RPBE": 1.66, "rev-vdW-DF2": 3.03}, {"member": "Br", "note": "Bonds cut: 4 Ag–Br and 8 Ag–Ag. It had 1 of its 1 ligand already.", "r²SCAN+rVV10": 3.6, "RPBE": 1.49, "rev-vdW-DF2": 3.01}, {"member": "I", "note": "Bonds cut: 8 Ag–Ag and 4 Ag–I. It had 1 of its 1 ligand already.", "r²SCAN+rVV10": 3.0, "RPBE": 0.85, "rev-vdW-DF2": 2.48}], "agreement": {"margin": 0.03, "all methods": {"on_each_member's_sign": {"agree": 3, "disagree": 0}, "on_each_pair's_order": {"agree": 2, "disagree": 0, "too_close_to_tell": 1}}, "RPBE against r²SCAN+rVV10": {"on_each_member's_sign": {"agree": 3, "disagree": 0}, "on_each_pair's_order": {"agree": 2, "disagree": 0, "too_close_to_tell": 1}, "mean_difference": -2.07, "mean_absolute_difference_as_percent_of_the_mean_size": 60.9, "mean_absolute_difference_in_changes_between_members_as_percent_of_their_mean_size": 30.6}, "rev-vdW-DF2 against r²SCAN+rVV10": {"on_each_member's_sign": {"agree": 3, "disagree": 0}, "on_each_pair's_order": {"agree": 2, "disagree": 0, "too_close_to_tell": 1}, "mean_difference": -0.567, "mean_absolute_difference_as_percent_of_the_mean_size": 16.6, "mean_absolute_difference_in_changes_between_members_as_percent_of_their_mean_size": 11.3}}}]}